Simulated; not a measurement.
{"formula": "LaAgAl4Ge2", "space_group": "R-3m", "property": "electric field gradients and quadrupole couplings", "method": {"name": "r²SCAN", "program": "dft", "known_error": "In our tests on 74 crystals, 83 quadrupole couplings of various elements lay typically 10% from the measured ones, and within 25% four times in five, though small ones can be far off."}, "notes": ["The gradients are for atoms at rest. Vzz is the tensor's principal value of largest size. A coupling is the size of eQVzz/h, for the isotope's tabulated quadrupole moment Q (Stone, IAEA, INDC(NDS)-0833, 2021). A site's number counts its element's sites in the structure's order."], "caution": "Some of these results are doubtful; see the notes after them.", "structure": {"cell": {"a": 4.252, "c": 32.065}, "sites": [["La", "3a", 0, 0, 0], ["Ag", "3b", 0, 0, 0.5], ["Al", "6c", 0, 0, 0.1915], ["Al", "6c", 0, 0, 0.419], ["Ge", "6c", 0, 0, 0.2737]], "relaxed_in": "r²SCAN", "starting_structure": "a guess, made by putting other elements into another crystal's structure, and relaxing or resizing it with learned potentials"}, "values": {"sites": {"La": {"Vzz_1e21_V_per_m2": 1.12, "asymmetry": 0.0, "isotope": "139La", "quadrupole_coupling_size_MHz": 5.56, "highest_NQR_line_MHz": 1.19}, "Ag": {"Vzz_1e21_V_per_m2": 1.36, "asymmetry": 0.0}, "Al1": {"Vzz_1e21_V_per_m2": 1.31, "asymmetry": 0.0, "Vzz_axis": "along c (towards a neighbouring Ge)", "isotope": "27Al", "quadrupole_coupling_size_MHz": 4.66, "highest_NQR_line_MHz": 1.4}, "Al2": {"Vzz_1e21_V_per_m2": -1.42, "asymmetry": 0.0, "Vzz_axis": "along c (towards a neighbouring Ag)", "isotope": "27Al", "quadrupole_coupling_size_MHz": 5.02, "highest_NQR_line_MHz": 1.51}, "Ge": {"Vzz_1e21_V_per_m2": -2.91, "asymmetry": 0.0, "isotope": "73Ge", "quadrupole_coupling_size_MHz": 13.8, "highest_NQR_line_MHz": 2.3}}}, "ground_state": {"method": "r²SCAN", "program": "dft", "energy_above_hull_meV_per_atom": 0, "magnetic_order": "none"}, "notes_on_the_results": {"notes": ["By Löwdin's projections, Al1's p orbital along the axis of Vzz holds 0.63 electrons, and the two across it 0.79 each on average; Al2's p orbital along the axis of Vzz holds 0.79 electrons, and the two across it 0.60 each on average. These counts move charge from anions to cations, so they compare only between sites with like neighbours, and to about 0.03 electron. In our tests an imbalance of under 0.2 electron followed the gradient poorly.", "At La, Ag and Ge, a coarser mesh of k-points may change the gradient by up to a quarter, or by 0.04 × 10²¹ V/m² where it is small."]}, "run_times": {"this_property": ["r²SCAN single point with electric field gradients, 2 runs (8 atoms): 9 s (1,250 k-points) and 10 s (2,700 k-points) on 16 vCPUs (AMD EPYC).", "r²SCAN single point (8 atoms, 675 k-points): 20 s on 4 vCPUs (AMD EPYC).", "Together these used 6.4 vCPU-minutes."]}}